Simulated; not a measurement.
{"formula": "KMnF3", "space_group": "Pm-3m", "property": "relaxed structure and ground state", "method": {"name": "PBE", "program": "dft", "in_general": "The crystal is relaxed with density functional theory in a plane-wave PAW code, using PBE, a GGA functional, with spin. DFT starts from a learned potential's guess (PET-MAD or PET-OMat) where that lies near the starting structure, and from the starting structure too where the guess goes far. A few collinear magnetic orders are tried wherever a moment survives, and the relaxation keeps the starting symmetry unless such an order lowers it. All this is at 0 K, for perfectly ordered crystals, without zero-point energy, spin–orbit coupling, a Hubbard U or long-range dispersion forces."}, "values": {"volume_Å3_per_atom": 15.38, "density_g_per_cm3": 3.26, "formation_energy_eV_per_atom": -2.561, "band_gap_eV": 2.51, "least_direct_gap_eV": 2.65, "magnetic_order": "antiferromagnetic", "net_spin_moment_μB_per_formula_unit": 0.0, "largest_atomic_spin_moment_μB": 4.14}, "structure": {"cell": {"a": 4.252}, "sites": [["K", "1a", 0, 0, 0], ["Mn", "1b", 0.5, 0.5, 0.5], ["F", "3c", 0, 0.5, 0.5]], "relaxed_in": "PBE", "starting_structure": "a measured one from the Crystallography Open Database", "before_relaxation": {"space_group": "Pm-3m", "cell": {"a": 4.189}, "sites": [["K", "1a", 0, 0, 0], ["Mn", "1b", 0.5, 0.5, 0.5], ["F", "3c", 0, 0.5, 0.5]]}}, "measured": ["Measured at 298 K: a = 4.189 Å (Ivanov et al., Acta Crystallographica B, 2004; COD 2102562). The relaxed volume is 4.6% larger."], "notes_on_the_results": {"notes": ["Relaxed KMnF₃: space group Pm-3m, 5 atoms in the primitive cell, 15.38 Å³ per atom, 3.26 g/cm³", "Neighbours: K has 12 F at 3.01 Å [KF₁₂ cuboctahedron]. Mn has 6 F at 2.13 Å [MnF₆ octahedron]. F has 2 Mn at 2.13 Å (180° apart) and 4 K at 3.01 Å. The shortest K–Mn distance is 3.68 Å.", "Formation energy: −2.561 eV per atom, from bcc K (space group Im-3m), α-Mn (space group I-43m, taken as ferrimagnetic, unlike the real metal) and F₂ molecules.", "Magnetism: antiferromagnetic, with no net moment. Spins are opposed in all of the Mn–Mn pairs at 4.25 Å and in none at 6.01 Å. The spins form alternating (111) layers, 2.5 Å apart. The pairs that F bridges at over 140° are Mn–F–Mn at 4.25 Å (180°), all opposed. The moments within atomic spheres, whose radii are about 0.4 of each atom's shortest bond and so grow with it, are Mn ±4.14 μB.", "This is the lowest state found from four collinear starts. On the structure relaxed from parallel spins, rougher runs with fewer k-points give the states these energies in meV per Mn, by the share of Mn–Mn pairs that are opposed: this order (all at 4.25 Å), −72; 2/3 at 4.25 Å, −50; 1/3 at 4.25 Å, −26; parallel, 0. With the full k-points, and relaxed only where that promised a gain, this state lies 71 meV per Mn below parallel spins. This order promised next to none, so its structure is the one to which the parallel start relaxed.", "Band gap (PBE): 2.51 eV, indirect. The least direct gap is 2.65 eV. That is in the zone of the magnetic cell, which is twice as large as the crystal's primitive cell and folds its bands."]}, "run_times": {"this_calculation": ["PBE single point, 9 runs (spin-polarised): from 3 s (5 atoms, 128 k-points) to 5 s (10 atoms, 6×6×6 k-mesh) on 4 vCPUs (AMD EPYC), summing to 32 s.", "PBE relaxation (5 atoms, 128 k-points, spin-polarised, 4 steps): 4 s on 4 vCPUs (AMD EPYC).", "PBE single point with band energies, 2 runs (10 atoms, 6×6×6 k-mesh, spin-polarised): 5 s (bands at 12 k-points) and 7 s (bands at 32 k-points) on 4 vCPUs (AMD EPYC).", "Together these used 3.2 vCPU-minutes."]}}